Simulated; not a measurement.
{"formula": "BaAu2F12", "space_group": "P-43m", "property": "electronic permittivity and Born charges", "method": {"name": "HSE06 perturbation theory, with the ions held, on the structure from r²SCAN", "program": "dft", "known_error": "In our tests of HSE06 on 19 crystals without moments, the electronic permittivity was typically 2% from the measured one, and at worst 35% too low."}, "notes": ["The indices and the reflectance, at normal incidence, hold well below the gap and above the vibrations, and the polarisability is by Clausius and Mossotti's relation.", "Tensors have x along a and y in the plane of a and b, and a Born tensor is that of the atom at its site's listed position, with a row for each direction of the field. An element's sites are numbered in the structure's order.", "The values leave out spin–orbit coupling.", "The remaining notes are on the crystal's structure and ground state.", "A real form can lie above another if it is made at high pressure or temperature. DFT can also misrank two forms, as r²SCAN puts rutile above anatase, and hcp Co above bcc.", "In our tests on compounds of Rh, Ir, Pd, Pt or Au with oxygen or a halogen, the gap in r²SCAN was typically 30 to 50% narrower than HSE06's, which may itself be too wide.", "With spin–orbit coupling a gap in r²SCAN is usually too narrow, so it needn't be nearer the real one than the gap without."], "caution": "Some of these results are doubtful; see the notes after them.", "values": {"electronic_permittivity": 2.25, "refractive_index": 1.5, "principal_refractive_indices": [1.5, 1.5, 1.5], "birefringence": 0.0, "reflectance_below_the_gap": 0.04, "electronic_polarisability_Å3_per_formula_unit": 19.0, "electronic_permittivity_tensor": [[2.25, 0, 0], [0, 2.25, 0], [0, 0, 2.25]], "born_charges_e": [{"site": "Ba1", "mean": 2.47}, {"site": "Ba2", "mean": 2.95, "tensor": [[3.64, 0, 0], [0, 2.6, 0], [0, 0, 2.6]]}, {"site": "Au1", "mean": 2.8, "tensor": [[2.8, 0.14, 0.14], [0.14, 2.8, 0.14], [0.14, 0.14, 2.8]]}, {"site": "Au2", "mean": 2.9, "tensor": [[2.9, 0.03, 0.03], [0.03, 2.9, 0.03], [0.03, 0.03, 2.9]]}, {"site": "F1", "mean": -0.92, "tensor": [[-1.0, -0.65, 0.32], [-0.65, -1.0, 0.32], [0.24, 0.24, -0.78]]}, {"site": "F2", "mean": -0.94, "tensor": [[-1.09, -0.77, -0.49], [-0.77, -1.09, -0.49], [-0.35, -0.35, -0.66]]}, {"site": "F3", "mean": -0.46, "tensor": [[-0.55, -0.31, 0.22], [-0.31, -0.55, 0.22], [0.14, 0.14, -0.3]]}, {"site": "F4", "mean": -0.51, "tensor": [[-0.62, -0.34, -0.22], [-0.34, -0.62, -0.22], [-0.17, -0.17, -0.3]]}]}, "structure": {"cell": {"a": 10.267}, "sites": [["Ba", "1a", 0, 0, 0], ["Ba", "3d", 0.5, 0, 0], ["Au", "4e", 0.2141, 0.2141, 0.2141], ["Au", "4e", 0.7164, 0.7164, 0.7164], ["F", "12i", 0.0858, 0.0858, 0.2654], ["F", "12i", 0.1578, 0.1578, 0.6496], ["F", "12i", 0.3356, 0.3356, 0.1507], ["F", "12i", 0.4049, 0.4049, 0.7804]], "relaxed_in": "r²SCAN", "starting_structure": "a measured one from the Crystallography Open Database"}, "ground_state": {"method": "r²SCAN", "program": "dft", "energy_above_hull_meV_per_atom": 39, "magnetic_order": "none"}, "notes_on_the_results": {"notes": ["The structure's stability wasn't tested in HSE06. In r²SCAN a vibration at Γ is imaginary, at 55i cm⁻¹.", "The remaining notes are on the crystal's structure and ground state.", "The crystal's relaxation moved far from the starting structure.", "Its volume ends 12% larger than in the measured structure from which it began, which is beyond the usual error.", "The crystal lies 39 meV per atom above another structure of this formula, one built by analogy with a form of BaSb₂F₁₂, in space group P1.", "The ground state's band edges weren't searched for again with spin–orbit coupling, so its gap with that may be too wide."]}, "run_times": {"this_property": ["HSE06 single point (60 atoms, 4 k-points): 24 s on 16 vCPUs (AMD EPYC).", "HSE06 DFPT permittivity and Born charges with their ground state (60 atoms, 4 k-points, further k-points of its own for the field's response): 2.3 min on 32 vCPUs (AMD EPYC).", "Together these used 79 vCPU-minutes."]}}